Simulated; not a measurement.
{"formula": "LiCaNpO5", "space_group": "C2/c", "property": "spin–orbit splittings at the band edges", "method": {"name": "r²SCAN with spin–orbit coupling", "program": "dft", "known_error": "In our tests on 11 semiconductors with no atom heavier than tellurium, r²SCAN's split-off energies were typically 5% under the measured ones (in Carrier and Wei, arXiv:cond-mat/0403409), while its gaps are usually too narrow, and its spin splittings have had only one test against measurement (Sakano et al., arXiv:1205.3005)."}, "notes": ["The bands, and so the gap, were made self-consistent with spin–orbit coupling, with no atom moved.", "The crystal has an inversion, which with time reversal keeps every level twofold, so no band's spins are split.", "Coordinates of k are in the reciprocal axes of the conventional cell.", "The remaining notes are on the crystal's structure and ground state.", "Where empty 5f levels set the gap, that in r²SCAN can be far narrower than a hybrid functional's, and we haven't tested it against measurement.", "With spin–orbit coupling a gap in r²SCAN is usually too narrow, so it needn't be nearer the real one than the gap without."], "structure": {"cell": {"a": 6.7, "b": 9.272, "c": 7.911, "beta": 115.34}, "sites": [["Li", "4e", 0, 0.0603, 0.25], ["Ca", "4e", 0, 0.4134, 0.25], ["Np", "4c", 0.25, 0.25, 0], ["O", "4e", 0, 0.659, 0.25], ["O", "8f", 0.0263, 0.2025, 0.0816], ["O", "8f", 0.2504, 0.4409, 0.1074]], "relaxed_in": "r²SCAN", "starting_structure": "a calculated one from the Alexandria database"}, "values": {"r²SCAN_gap_without_the_coupling_eV": 1.16, "r²SCAN_gap_with_the_coupling_eV": 0.93, "valence_top_at": "zone-boundary point k = (0, 1, 0)", "conduction_bottom_at": "Γ", "valence_spin_splitting_meV": 0, "valence_spin_splitting_coefficient_α_eV_Å": 0, "conduction_spin_splitting_meV": 0, "conduction_spin_splitting_coefficient_α_eV_Å": 0}, "ground_state": {"method": "r²SCAN", "program": "dft", "energy_above_hull_meV_per_atom": 59, "magnetic_order": "none"}, "notes_on_the_results": {"notes": ["Without the coupling, neither edge is a threefold level that lies clear of the other bands, so no split-off energy is given."]}, "run_times": {"this_property": ["r²SCAN+SOC single point with band energies (16 atoms, 45 k-points, with a search for the band edges over many further k-points): 3.3 min on 16 vCPUs (Intel Xeon)."]}}